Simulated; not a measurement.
{"formula": "Sr6InGe2", "space_group": "Immm", "property": "electric field gradients and quadrupole couplings", "method": {"name": "r²SCAN", "program": "dft", "known_error": "In our tests on 74 crystals, none a known magnet or with a U, 83 quadrupole couplings lay typically 10% from the measured ones, but small ones can be far off, and in four salts with nearly degenerate d orbitals Fe's Mössbauer splittings were mostly 1.6 to 3 times too large."}, "notes": ["The gradients are for atoms at rest. Vzz is the tensor's principal value of largest size. A coupling is the size of eQVzz/h, for the isotope's tabulated quadrupole moment Q (Stone, IAEA, INDC(NDS)-0833, 2021). A site's number counts its element's sites in the structure's order.", "Spin–orbit coupling is left out, which can move the gradients at and beside In. In our tests it moved some heavy elements' by next to nothing, and Bi's in Bi₂Se₃ by over half."], "caution": "Some of these results are doubtful; see the notes after them.", "structure": {"cell": {"a": 10.593, "b": 10.879, "c": 11.507}, "sites": [["Sr", "8l", 0, 0.1955, 0.2454], ["Sr", "8m", 0.3185, 0, 0.3351], ["Sr", "8n", 0.2817, 0.1779, 0], ["In", "2a", 0, 0, 0], ["In", "2c", 0.5, 0.5, 0], ["Ge", "4g", 0, 0.3291, 0], ["Ge", "4j", 0.5, 0, 0.1136]], "relaxed_in": "r²SCAN", "starting_structure": "a calculated one from the Alexandria database"}, "values": {"sites": {"Sr1": {"Vzz_1e21_V_per_m2": 6.57, "asymmetry": 0.94, "isotope": "87Sr", "quadrupole_coupling_size_MHz": 48.5, "highest_NQR_line_MHz": 7.47}, "Sr2": {"Vzz_1e21_V_per_m2": 1.46, "asymmetry": 0.67, "isotope": "87Sr", "quadrupole_coupling_size_MHz": 10.8, "highest_NQR_line_MHz": 1.73}, "Sr3": {"Vzz_1e21_V_per_m2": -7.1, "asymmetry": 0.07, "isotope": "87Sr", "quadrupole_coupling_size_MHz": 52.3, "highest_NQR_line_MHz": 8.72}, "In1": {"Vzz_1e21_V_per_m2": -12.4, "asymmetry": 0.87, "Vzz_axis": "at 86° to its shortest bond (to Sr)", "isotope": "115In", "quadrupole_coupling_size_MHz": 232, "highest_NQR_line_MHz": 36.2}, "In2": {"Vzz_1e21_V_per_m2": 6.89, "asymmetry": 0.01, "Vzz_axis": "at 36° to its shortest bond (to Sr)", "isotope": "115In", "quadrupole_coupling_size_MHz": 129, "highest_NQR_line_MHz": 21.4}, "Ge1": {"Vzz_1e21_V_per_m2": 15.6, "asymmetry": 0.29, "isotope": "73Ge", "quadrupole_coupling_size_MHz": 74.1, "highest_NQR_line_MHz": 12.3}, "Ge2": {"Vzz_1e21_V_per_m2": 8.05, "asymmetry": 0.26, "isotope": "73Ge", "quadrupole_coupling_size_MHz": 38.1, "highest_NQR_line_MHz": 6.32}}}, "ground_state": {"method": "r²SCAN", "program": "dft", "energy_above_hull_meV_per_atom": 60, "magnetic_order": "antiferromagnetic"}, "notes_on_the_results": {"notes": ["By Löwdin's projections, In1's p orbital along the axis of Vzz holds 0.95 electrons, and the two across it 0.72 each on average; In2's p orbital along the axis of Vzz holds 0.81 electrons, and the two across it 0.95 each on average. These counts move charge from anions to cations, so they compare only between sites with like neighbours, and to about 0.03 electron. In our tests such counts followed large changes of a gradient, but not always those of about 10%.", "At Sr1, Sr2, Sr3, Ge1 and Ge2, a coarser mesh of k-points may change the gradient by up to a quarter, or by 0.04 × 10²¹ V/m² where it is small.", "The gradients are those of the magnetic state, whose order, uneven filling of the orbitals or slight distortion can give a site a gradient or an asymmetry that the structure's symmetry forbids. Where it makes a site's atoms differ, the largest is given. Vzz runs from −0.99 to +1.46 at Sr2. An NQR line leaves out the hyperfine field of that order, which would split it.", "Where the asymmetry is near 1, Vzz's sign and axis say little.", "The remaining notes are on the crystal's structure and ground state.", "DFT often gives a metal weak moments that the real one lacks, so this one's may not be real.", "In its magnetic order, a distortion strains the crystal by up to 0.3% and shifts atoms by up to 0.03 Å, which is averaged out in the structure that is given."]}, "run_times": {"this_property": ["r²SCAN single point with electric field gradients, 2 runs (36 atoms, spin-polarised): 4.1 min (48 k-points) and 25 min (96 k-points) on 16 vCPUs.", "r²SCAN single point (36 atoms, 96 k-points, spin-polarised): 15 min on 16 vCPUs (Intel Xeon).", "Together these used 12 vCPU-hours."]}}